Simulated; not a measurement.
{"formula": "VPd6Cd", "space_group": "P4/mmm", "property": "relaxed structure and formation energy", "method": {"name": "r²SCAN", "program": "dft", "known_error": "On magnetic metals in our tests, it missed measured formation enthalpies by 0.08 eV per atom and volumes by 2% on average. Its competing phases and elements may have used any of our builds. Put on one zero, their energies agreed within 0.13 meV per atom in nine of ten, but about one magnetic run in fifty ended in another state."}, "notes": ["A learned potential took the relaxation's first steps, and DFT finished it. No distortion of lower symmetry was looked for, except any that an order of spins or orbitals brings, so the crystal may be unstable against one.", "The hull is built from a list of measured and predicted phases of these elements, in the same method. Most of those were relaxed by a learned potential and then loosely by DFT, which in a few left the potential's cell as it was.", "In our tests the cohesive energies of 22 transition metals missed by 0.4 eV per atom on average, and a compound carries its elements' errors in proportion.", "The states at the Fermi level are averaged over about 0.1 eV.", "A label such as Pd1 counts that element's sites, in the structure's order.", "The formation energy is relative to bcc V, fcc Pd (ferromagnetic in r²SCAN, unlike the real metal; the moments lower that metal by about 10 meV per Pd atom) and hcp Cd.", "Our list of phases has no other structure of this formula, so none was compared.", "r²SCAN can give a metal moments that are too large, or that the real one lacks, and can choose the wrong order."], "structure": {"cell": {"a": 3.922, "c": 7.878}, "sites": [["V", "1a", 0, 0, 0], ["Pd", "1c", 0.5, 0.5, 0], ["Pd", "1d", 0.5, 0.5, 0.5], ["Pd", "4i", 0, 0.5, 0.2358], ["Cd", "1b", 0, 0, 0.5]], "relaxed_in": "r²SCAN", "before_relaxation": {"source": "a calculated one from the Alexandria database", "space_group": "P4/mmm", "cell": {"a": 3.958, "c": 7.91}, "sites": [["V", "1a", 0, 0, 0], ["Pd", "1c", 0.5, 0.5, 0], ["Pd", "1d", 0.5, 0.5, 0.5], ["Pd", "4i", 0, 0.5, 0.2339], ["Cd", "1b", 0, 0, 0.5]]}}, "values": {"formation_energy_eV_per_atom": -0.314, "energy_above_hull_meV_per_atom": 0, "cohesive_energy_eV_per_atom": 4.11, "band_gap_eV": 0.0, "states_at_fermi_level_per_eV_per_atom": 0.62, "unenhanced_sommerfeld_coefficient_mJ_per_K2_per_mol_of_atoms": 1.45, "density_g_per_cm3": 10.99, "volume_Å3_per_atom": 15.14, "magnetic_order": "antiferromagnetic", "kind_of_order_is_decided_in_this_method": true, "net_moment_μB_per_formula_unit": 0.0, "dimensions_of_bonding": 3, "is_polar": false, "nearest_neighbours_Å": {"Pd–Pd": 2.7, "V–Pd": 2.7, "Pd–Cd": 2.77}, "neighbours": {"V": "12 Pd (8 at 2.70 and 4 at 2.77 Å) [cuboctahedron]", "Pd1": "8 Pd at 2.70 Å and 4 V at 2.77 Å [cuboctahedron]", "Pd2": "4 Cd at 2.77 Å and 8 Pd at 2.86 Å [cuboctahedron]", "Pd3": "2 V at 2.70 Å, 8 Pd (2 at 2.70, 4 at 2.77 and 2 at 2.86 Å) and 2 Cd at 2.86 Å [cuboctahedron]", "Cd": "12 Pd (4 at 2.77 and 8 at 2.86 Å) [cuboctahedron]"}, "shortest_distances_of_other_pairs_Å": {"V–V": 3.92, "Cd–Cd": 3.92, "V–Cd": 3.94}, "lowest_mixture_of_other_formulas": [{"formula": "Pd2Cd", "space_group": "Pnma", "share_of_atoms": 0.375, "formation_energy_eV_per_atom": -0.369, "structure_is_by_analogy": true}, {"formula": "VPd5", "space_group": "Cmmm", "share_of_atoms": 0.375, "formation_energy_eV_per_atom": -0.224, "structure_is_from": "Alexandria"}, {"formula": "VPd3", "space_group": "I4/mmm", "share_of_atoms": 0.25, "formation_energy_eV_per_atom": -0.278, "structure_is_from": "the Materials Project"}], "energy_above_that_mixture_meV_per_atom": -22}, "notes_on_the_results": {"notes": ["The relaxed crystal is itself among the listed phases, one from Alexandria."]}, "run_times": {"relaxation_and_ground_state": ["The learned potential PET-OMat, first guess at the structure, which DFT may not use (8 atoms): 11 s on 4 vCPUs (Intel Xeon).", "r²SCAN single point, 11 runs: from 9 s (8 atoms, 64 k-points, spin-polarised) to 90 s (16 atoms, 150 k-points, spin-polarised, light settings) on 4 vCPUs (Intel Xeon), summing to 6.3 min.", "r²SCAN single point, 2 runs (16 atoms, spin-polarised): 26 s (150 k-points, light settings) and 30 s (392 k-points) on 16 vCPUs (Intel Xeon).", "r²SCAN relaxation, 2 runs (8 atoms, spin-polarised): 19 s (294 k-points, 5 steps) and 59 s (810 k-points, 4 steps) on 4 vCPUs.", "r²SCAN relaxation (16 atoms, 147 k-points, spin-polarised, 5 steps): 26 s on 16 vCPUs (Intel Xeon).", "r²SCAN single point with band energies (16 atoms, 392 k-points, bands at 99 k-points, spin-polarised): 37 s on 16 vCPUs (Intel Xeon).", "Together these used 63 vCPU-minutes."]}}